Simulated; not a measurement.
{"step": "SiH2I2* → SiHI2* + H*", "covered_by": "Cl*, 10 in the cell, or 8.7 a nm²", "face": "NiSi₂(111)", "about": "Part of a network of reactions for the thermal atomic layer deposition of NiSi2 on itself. The slab was cut from the crystal at rev-vdW-DF2's lattice (a = 5.437 Å), and is 10.9 Å thick, with its lowest 50% of atoms held and Si outermost. In rev-vdW-DF2 it had the lowest surface energy of 18 endings of 9 low-index faces that aren't polar, each in its smallest cell, at chemical potentials midway between those of the film's equilibria with its two neighbouring solids. In rev-vdW-DF2's tests of this slab with Cl, CO and an adatom, a finer k-mesh than the energies' moved an energy of adsorption by up to 0.02 eV (2.5%), a wider cell (where the site was the same) by 0.009 eV (1.1%), and more held layers by 0.01 eV (1.2%), where the percentages are of those energies' mean size.", "method": "Plane-wave PAW DFT in our DFT code. rev-vdW-DF2 made the structures and vibrations, from starts that learned potentials proposed, and r²SCAN+rVV10, optB88-vdW and RPBE are single points on those structures. optB88-vdW is close kin to rev-vdW-DF2, so their agreement shows little. RPBE has no dispersion, so it binds large fragments too weakly, to the slab and to each other. A star marks what is adsorbed. Energies are electronic, with no zero-point energy unless they say so. PET-MAD ran with D3 dispersion. The slab is Ni36Si72, with its lowest 54 atoms held, in a cell of 1.15 nm² by 30 Å, with a dipole correction. Its k-mesh is 2×2 shifted for structures and 3×3 shifted for energies, which are extrapolated from a Gaussian smearing of 0.2 eV. Each energy had a search for lower electronic states. rev-vdW-DF2's also tested for a magnet, and the other methods have spin only where it found one. In a bond or a structure the slab's atoms are marked (s) and the layer's (l), and z is from the slab's highest atom under the layer alone. Atoms count as bonded within 1.22 times the sum of their covalent radii plus 0.1 Å, and hollows of different stacking aren't told apart. Wavenumbers are with the slab held still, so by the reduced mass the stretch of a bond to one of its atoms is too low, by up to about half where that atom is much the lighter. The layer is held still too, so the stretch of a heavy atom's bond to one of its light atoms can be several times too low. The layer's copies are spectators, and whatever the equation names is added to them. Every structure has that same count, which stay whole on the slab but are arranged anew, and its energy is taken against the layer alone, as its own search arranged it, which needn't be the lowest way. What is added can squeeze the spectators into the rest of a small cell, which can cost more than on a wide face at this coverage. Only a metal atom that is added, bare or in a complex, may bond to spectators, and not if one of its ligands is their like. Any other bond to one counts as another species, and so as another step. Whether such a layer would form, or last at a process's temperature, isn't tested here. Each reactant and product is at its lowest found, in a cell of its own with the whole layer. But SiH2I2* was sought by landing the free molecule, so a lower form may lie behind a barrier. A path may pass through such a form, and the values still count from the given one.", "the_layer_alone_in_rev-vdW-DF2": {"copies_by_their_bonds": {"Cl to 1 Si": 9, "Cl to 1 Ni and 1 Si": 1}, "it_rebuilds_the_face": "It moves atoms of the slab by up to about 1.0 Å."}, "search": "The learned potential PET-MAD began 18 scans and 40 guesses with the bonds half made, tried tops in 112 further arrangements of the spectators, and refined the lowest. DFT tried 3 of its lowest paths, and a lower one may exist. Moves between sites, of the spectators too, are taken to be faster than the step.", "known_errors": ["Against 15 barriers of small molecules on Ru, Rh, Ir and NiAl, derived from measurements (three are those of functionals that match molecular beams, one of them RPBE), the mean absolute error was 0.41 eV (46% of the mean size) in rev-vdW-DF2, 0.50 (55%) in r²SCAN+rVV10, 0.35 (39%) in optB88-vdW and 0.16 (18%) in RPBE. On average rev-vdW-DF2 put the 7 from the gas 0.56 eV (77%) too low, the 5 splittings on the surface 0.29 eV (31%) too low and the 3 recombinations 0.28 eV (22%) too high. In rev-vdW-DF2, 29 differences between them of over 0.2 eV (0.87 on average) were 58% off, and 86% had the right sign. So rev-vdW-DF2 missed our pass mark (0.2 eV and 25%, with differences under 50% off and 85% right in sign). RPBE met it. Trends between faces are barely tested. No measured case had a halogen, a precursor or a large ligand, or was on Mo or a silicide.", "That check is of clean faces. Among spectators only two values were checked, water's binding among O on Ru and CO's barrier to burning among O on Rh (with 0.44 of a layer, against the measured 0.5), and the mean absolute error was 0.18 eV (20% of the mean size) in rev-vdW-DF2, 0.33 (37%) in r²SCAN+rVV10, 0.18 (21%) in optB88-vdW and 0.27 (30%) in RPBE. These are too few for a pass.", "A lower arrangement may exist. A fragment that is no step's reactant has seldom had such a start.", "Of 161 random states and tops on covered faces, a search twice as long from another seed found one lower by over 0.1 eV for 29 (18%), by 1.12 eV at most, and only a higher one for 25. It found one for 1 of the 2 that had none.", "In 14 random cases with no spin in the narrower cells, VASP's r²SCAN+rVV10 gave the saddles' heights over their two ends within 0.008 eV of this program's on average (1.0% of their mean size), and 0.04 eV at worst."], "outcome": "The top is a saddle that was converged on DFT's forces, with a negative curvature along its mode. DFT relaxations from its two sides gave the structures before and after it. Those could stop at 0.05 eV/Å, so either may be a shelf and no true minimum.", "top_above_the_reactants_eV": {"covered": {"rev-vdW-DF2": 2.11, "r²SCAN+rVV10": 2.27, "optB88-vdW": 2.2, "RPBE": 3.28, "range": "1.17 eV, 47% of their mean size (0.16 eV without RPBE)"}, "clean": {"r²SCAN+rVV10": 0.77, "optB88-vdW": 0.71, "RPBE": 0.76}}, "top_above_the_free_molecule_eV": {"covered": {"rev-vdW-DF2": 1.74, "r²SCAN+rVV10": 1.89, "optB88-vdW": 1.69, "RPBE": 3.48, "range": "1.79 eV, 81% of their mean size (0.20 eV without RPBE)", "signs": "agree"}, "clean": {"r²SCAN+rVV10": 0.23, "optB88-vdW": 0.06, "RPBE": 1.01}}, "top_above_the_products_eV": {"covered": {"rev-vdW-DF2": 1.08, "r²SCAN+rVV10": 1.16, "optB88-vdW": 1.16, "RPBE": 1.33, "range": "0.25 eV, 21% of their mean size (0.08 eV without RPBE)"}, "clean": {"r²SCAN+rVV10": 1.84, "optB88-vdW": 1.58, "RPBE": 1.54}}, "reaction_energy_eV": {"covered": {"rev-vdW-DF2": 1.03, "r²SCAN+rVV10": 1.12, "optB88-vdW": 1.03, "RPBE": 1.95, "range": "0.92 eV, 72% of their mean size (0.09 eV without RPBE)", "signs": "agree"}, "clean": {"rev-vdW-DF2": -0.88, "r²SCAN+rVV10": -1.07, "optB88-vdW": -0.87, "RPBE": -0.78}}, "rise_of_the_top_from_the_clean_face_eV": {"r²SCAN+rVV10": 1.66, "optB88-vdW": 1.63, "RPBE": 2.47, "signs": "agree"}, "rates": {"about": "By transition-state theory, at kT/h over the highest in free energy of the top and the two sides, with no tunnelling, diffusion or count of equivalent paths. Where two fragments meet, a constant is per site, and is to be multiplied by both coverages. The adsorbate's atoms vibrate harmonically on a rigid slab, with imaginary modes and those under 50 cm⁻¹ raised to that, which understates the entropy of what is loosely bound. They leave out the layer's own vibrations and the entropy of its arrangements.", "°C": [200, 300, 400], "forward": {"rev-vdW-DF2_zero_point_change_to_the_top_eV": -0.09, "rev-vdW-DF2_prefactor_over_the_top_at_300_°C_per_s": "4.0e+12", "log10_rate_constant_per_s": {"rev-vdW-DF2": [-8.9, -5.1, -2.4], "r²SCAN+rVV10": [-10.7, -6.5, -3.7], "optB88-vdW": [-9.9, -5.9, -3.1], "RPBE": [-21.4, -15.4, -11.2], "range": [12.5, 10.3, 8.8], "range_without_RPBE": [1.8, 1.4, 1.3]}}, "backward": {"rev-vdW-DF2_zero_point_change_to_the_top_eV": -0.08, "rev-vdW-DF2_prefactor_over_the_top_at_300_°C_per_s": "2.6e+13", "log10_rate_constant_per_s": {"rev-vdW-DF2": [2.7, 4.6, 6.0], "r²SCAN+rVV10": [1.9, 4.0, 5.4], "optB88-vdW": [1.8, 3.9, 5.4], "RPBE": [0.0, 2.4, 4.1], "range": [2.7, 2.2, 1.9], "range_without_RPBE": [0.9, 0.7, 0.6]}}, "from_the_gas": {"about": "Of an ideal gas that is trapped at every collision, and then either leaves or takes this step, on 15 sites a nm². It assumes a free way to where the path begins, which may be a ready hole in the layer, so the real chance may be orders of magnitude lower.", "collisions_per_site_and_s_at_10_Pa": [4800.0, 4400.0, 4000.0], "log10_chance_per_collision_if_the_way_in_is_free": {"rev-vdW-DF2": [-22.4, -19.1, -16.7], "r²SCAN+rVV10": [-24.0, -20.4, -17.8], "optB88-vdW": [-21.9, -18.6, -16.3], "RPBE": [-40.9, -34.3, -29.7], "range": [19.0, 15.7, 13.4], "range_without_RPBE": [2.1, 1.8, 1.5]}}}, "in_rev-vdW-DF2": {"apart": {"SiH2I2*": "it lies clear of the slab", "H*": "H to 1 Ni and 1 Si", "SiHI2*": "Si to 1 Si"}, "along_the_path": {"before": {"eV_against_the_top_on_the_structures_mesh": -1.11, "parting_Si2–H4_Å": 1.5, "bonded": "no bond to the slab"}, "top": {"eV_against_the_top_on_the_structures_mesh": 0.0, "parting_Si2–H4_Å": 2.2, "bonded": "Si to 1 Si; H to 1 Si"}, "after": {"eV_against_the_top_on_the_structures_mesh": -0.74, "parting_Si2–H4_Å": 2.97, "bonded": "Si to 1 Si; H to 1 Ni and 1 Si"}}, "at_the_top": {"bonds_to_the_slab_Å": {"Si2–Si(s)": [2.85], "H4–Si(s)": [1.62]}, "own_bonds_Å": {"I1–Si2": 2.44, "Si2–H3": 1.49, "Si2–I5": 2.46}, "bader_charge_e": -0.22, "bader_charges_e": {"I1": -0.4, "Si2": 1.61, "H3": -0.57, "H4": -0.47, "I5": -0.39}, "work_function_eV": {"the_layer_alone": 5.73, "with_it": 5.38}, "wavenumbers_cm-1": "976i 27 33 39 44 53 94 138 315 370 599 636 639 1513 2155", "to_the_nearest_spectators_Å": ["H3–Cl(l) 2.56", "I1–Cl(l) 3.50", "I5–Cl(l) 3.50"], "structure_Å": "I1 0.00 0.00 3.53; Si2 -2.06 -0.39 2.30; H3 -2.75 0.91 2.09; H4 -1.92 -1.66 0.51; I5 -3.48 -1.69 3.83; Si(s) -1.77 -0.42 -0.53; Cl(l) -3.48 3.27 1.41; Cl(l) 2.58 -0.94 1.36; Cl(l) -3.50 -4.22 1.41"}}, "notes": ["In RPBE the reactant lies above the free molecule at this structure, so barriers and rates from that state mean little there."], "doubts": ["Some of these results are doubtful; see the notes after them."], "notes_on_the_results": {"doubts": ["SiH2I2*, with the layer, moves an atom of the slab by about 1.03 Å, so it doesn't simply lie on the face as that was cut.", "H*, with the layer, moves an atom of the slab by about 1.37 Å, so it doesn't simply lie on the face as that was cut.", "SiHI2*, with the layer, moves an atom of the slab by about 1.25 Å, so it doesn't simply lie on the face as that was cut.", "In rev-vdW-DF2 1 of 3 starts of SiHI2* didn't stay as they were. The lowest of those moved an atom of the surface by 1.9 Å, 0.24 eV below the given state, which may be short-lived.", "The top, with the layer, moves an atom of the slab by about 1.04 Å, so it doesn't simply lie on the face as that was cut."]}, "run_times": ["a search for a fragment's layers with the learned potential PET-MAD (126 atoms): 3,204 s on 16 vCPUs (AMD EPYC).", "anneals by molecular dynamics, and relaxations with a learned potential, and not DFT (118 atoms): 46 s on one shared H100.", "relaxations with a learned potential, and not DFT (118 atoms): 1 s on one shared H100.", "rev-vdW-DF2 relaxation of a slab in our DFT code, 3 runs (118 atoms): 70 to 117 s each on 16 vCPUs (AMD EPYC).", "rev-vdW-DF2 single point on a slab in our DFT code, with a search for lower electronic states, 4 runs (118 to 123 atoms): 28 to 429 s each on 16 vCPUs (AMD EPYC).", "a search for a fragment's poses with the learned potential PET-MAD (113 atoms): 579 s on 16 vCPUs (AMD EPYC).", "a search for a step's saddles with the learned potential PET-MAD, 2 runs (113 to 123 atoms): 2,509 to 2,642 s each on 16 vCPUs (AMD EPYC, Intel Xeon).", "a search for a fragment's poses among spectators with the learned potential PET-MAD (123 atoms): 709 s on 16 vCPUs (AMD EPYC).", "rev-vdW-DF2 search for a saddle and its ends in our DFT code, with the learned potential PET-MAD choosing the steps (123 atoms): 899 s on 16 vCPUs (AMD EPYC).", "r²SCAN+rVV10 single point on a slab in our DFT code, with a search for lower electronic states, 2 runs (118 to 123 atoms): 213 to 505 s each on 16 vCPUs (AMD EPYC, Intel Xeon).", "optB88-vdW single point on a slab in our DFT code, with a search for lower electronic states, 2 runs (118 to 123 atoms): 59 to 100 s each on 16 vCPUs (AMD EPYC, Intel Xeon).", "RPBE single point on a slab in our DFT code, with a search for lower electronic states, 2 runs (118 to 123 atoms): 58 to 67 s each on 16 vCPUs (AMD EPYC, Intel Xeon).", "rev-vdW-DF2 force constants of an adsorbate by finite differences in our DFT code (123 atoms): 485 s on 16 vCPUs (AMD EPYC)."]}